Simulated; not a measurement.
{"step": "Ir(acac)(CO)2* → Ir(CH3C(O)CC(CH3)O)(CO)2* + H*", "abbreviations": {"acac": "acetylacetonate, C5H7O2"}, "face": "Ir(111)", "about": "Part of a network of reactions for the thermal atomic layer deposition of Ir on itself. The slab was cut from the crystal at rev-vdW-DF2's lattice (a = 3.859 Å), and is 11.1 Å thick, with its lowest 67% of atoms held. In rev-vdW-DF2's tests of this slab with Cl, CO and an adatom, a finer k-mesh than the energies' moved an energy of adsorption by up to 0.02 eV (1.0%), a wider cell (where the site was the same) by 0.05 eV (2.3%), and more held layers by 0.06 eV (2.9%), where the percentages are of those energies' mean size.", "method": "Plane-wave PAW DFT in our DFT code. rev-vdW-DF2 made the structures and vibrations, from starts that learned potentials proposed, and r²SCAN+rVV10, optB88-vdW and RPBE are single points on those structures. optB88-vdW is close kin to rev-vdW-DF2, so their agreement shows little, and RPBE has no dispersion, so it binds large fragments too weakly. A star marks what is adsorbed. Each fragment is alone in its cell on a clean face, where a film that grows is crowded and rough. Energies are electronic, with no zero-point energy unless they say so. The slab is Ir150, with its lowest 100 atoms held, in a cell of 1.61 nm² by 30 Å, with a dipole correction. Its k-mesh is 2×2 shifted for structures and 3×3 shifted for energies, which are extrapolated from a Gaussian smearing of 0.2 eV. Each energy had a search for lower electronic states. rev-vdW-DF2's also tested for a magnet, and the other methods have spin only where it found one. Wavenumbers are with the slab held still, so by the reduced mass the stretch of a bond to one of its atoms is too low, by up to about half where that atom is much the lighter. Reactants and products are each at their lowest found, and apart, from runs that aren't among those timed here. For a metal complex that any cycle doses, a whole silane, H2, O2, O3 and N2O, that is only among the forms in which it lands from the gas. Free molecules and solids were relaxed in rev-vdW-DF2 too, in cells and meshes of their own, and each method has one cutoff for them and the slab. Atoms count as bonded within 1.22 times the sum of their covalent radii plus 0.1 Å, and hollows of different stacking aren't told apart.", "search": "The learned potential PET-MAD began 18 scans and 40 guesses with the bonds half made, and refined the lowest, which it also tried at 24 other places. Another learned potential climbed from 32 copies of the lowest tops. DFT tried 2 of the lowest paths, and a lower one may exist. Moves between sites and conformers are taken to be faster than the step. One calculator jumped between all these structures, which is the likely cause of any warning on its trajectory's energy.", "known_errors": ["Against 15 barriers of small molecules on Ru, Rh, Ir and NiAl, derived from measurements (three are those of functionals that match molecular beams, one of them RPBE), the mean absolute error was 0.41 eV (46% of the mean size) in rev-vdW-DF2, 0.50 (55%) in r²SCAN+rVV10, 0.35 (39%) in optB88-vdW and 0.16 (18%) in RPBE. On average rev-vdW-DF2 put the 7 from the gas 0.56 eV (77%) too low, the 5 splittings on the surface 0.29 eV (31%) too low and the 3 recombinations 0.28 eV (22%) too high. In rev-vdW-DF2, 29 differences between them of over 0.2 eV (0.87 on average) were 58% off, and 86% had the right sign. So rev-vdW-DF2 missed our pass mark (0.2 eV and 25%, with differences under 50% off and 85% right in sign). RPBE met it. Trends between faces are barely tested. No measured case had a halogen, a precursor or a large ligand, or was on Mo or a silicide.", "In all 26 whole reactions that were checked against tabulated enthalpies (of metal halides, carbonyls and RuO₄), all four methods put the way from the gaseous precursor to the film too far uphill, by a mean 1.6 to 1.9 eV a molecule (47% to 57% of the mean size). Their spread doesn't show this error, and how it's shared among the steps is unknown.", "A random 162 steps were searched again on PET-MAD alone, about three times as hard and from another seed. In rev-vdW-DF2 its top was over 0.1 eV lower (about 14% of a typical barrier) in 24, and that much higher in 11. Only 10 of the lower ones were converged saddles that lead to the products, and those were at most 0.5 eV lower.", "As a test of the program alone, VASP made r²SCAN+rVV10 single points on the same structures for 1099 steps of smaller fragments without spin. Its barriers differed from our DFT code's by a mean 0.004 eV (0.6% of their mean size), and by at most 0.03."], "outcome": "The top is a saddle that was converged on DFT's forces, with a negative curvature along its mode. DFT relaxations from its two sides gave the structures before and after it. Those could stop at 0.05 eV/Å, so either may be a shelf and no true minimum.", "top_above_the_reactants_eV": {"rev-vdW-DF2": 1.02, "r²SCAN+rVV10": 0.99, "optB88-vdW": 1.22, "RPBE": 1.53, "range": "0.54 eV, 45% of their mean size (0.23 eV without RPBE)"}, "top_above_the_free_molecule_eV": {"rev-vdW-DF2": -1.97, "r²SCAN+rVV10": -2.58, "optB88-vdW": -1.78, "RPBE": 0.57, "range": "3.15 eV, 183% of their mean size (0.80 eV without RPBE)", "signs": "differ, but only by RPBE's"}, "reaction_energy_eV": {"rev-vdW-DF2": -0.22, "r²SCAN+rVV10": -0.32, "optB88-vdW": -0.03, "RPBE": 0.31, "range": "0.63 eV, 286% of their mean size (0.29 eV without RPBE)", "signs": "differ, but only by RPBE's"}, "rates": {"about": "By transition-state theory, at kT/h over the highest in free energy of the top and the two sides, with no tunnelling, diffusion or count of equivalent paths. Where two fragments meet, a constant is per site, and is to be multiplied by both coverages. The adsorbate's atoms vibrate harmonically on a rigid slab, with imaginary modes and those under 50 cm⁻¹ raised to that, which understates the entropy of what is loosely bound.", "°C": [200, 300, 400], "forward": {"rev-vdW-DF2_zero_point_change_to_the_top_eV": -0.19, "rev-vdW-DF2_prefactor_over_the_top_at_300_°C_per_s": "8.0e+11", "log10_rate_constant_per_s": {"rev-vdW-DF2": [3.0, 4.6, 5.7], "r²SCAN+rVV10": [3.3, 4.9, 6.0], "optB88-vdW": [0.9, 2.8, 4.2], "RPBE": [-2.5, 0.1, 1.9], "range": [5.8, 4.8, 4.1], "range_without_RPBE": [2.4, 2.1, 1.8]}}, "backward": {"rev-vdW-DF2_zero_point_change_to_the_top_eV": -0.04, "rev-vdW-DF2_prefactor_over_the_top_at_300_°C_per_s": "1.0e+13", "log10_rate_constant_per_s": {"rev-vdW-DF2": [0.2, 2.5, 4.1], "r²SCAN+rVV10": [-0.5, 1.9, 3.5], "optB88-vdW": [0.1, 2.4, 4.0], "RPBE": [0.3, 2.6, 4.1], "range": [0.8, 0.7, 0.6], "range_without_RPBE": [0.7, 0.6, 0.6]}}, "from_the_gas": {"about": "Of an ideal gas that is trapped at every collision, and then either leaves or takes this step, on 15 sites a nm².", "collisions_per_site_and_s_at_10_Pa": [4300.0, 3900.0, 3600.0], "log10_chance_per_collision": {"rev-vdW-DF2": [0.0, 0.0, 0.0], "r²SCAN+rVV10": [0.0, 0.0, 0.0], "optB88-vdW": [0.0, 0.0, 0.0], "RPBE": [-11.2, -10.3, -9.6], "range": [11.2, 10.3, 9.6], "range_without_RPBE": [0.0, 0.0, 0.0]}}}, "in_rev-vdW-DF2": {"apart": {"Ir(acac)(CO)2*": "Ir to 3 Ir; C to 1 Ir (×2)", "Ir(CH3C(O)CC(CH3)O)(CO)2*": "Ir to 3 Ir; C to 1 Ir (×2); C to 2 Ir; O to 1 Ir", "H*": "H to 1 Ir"}, "along_the_path": {"before": {"eV_against_the_top_on_the_structures_mesh": -0.16, "parting_C8–H9_Å": 1.16, "bonded": "Ir to 3 Ir; C to 1 Ir (×2); C to 2 Ir; H to 1 Ir"}, "top": {"eV_against_the_top_on_the_structures_mesh": 0.0, "parting_C8–H9_Å": 1.48, "bonded": "Ir to 3 Ir; C to 1 Ir (×2); C to 2 Ir; H to 1 Ir"}, "after": {"eV_against_the_top_on_the_structures_mesh": -0.56, "parting_C8–H9_Å": 2.78, "bonded": "Ir to 3 Ir; C to 1 Ir (×2); C to 2 Ir; H to 2 Ir"}}, "at_the_top": {"bonds_to_the_slab_Å": {"Ir1–Ir(s)": [2.56, 2.7, 2.71], "C6–Ir(s)": [2.21], "C8–Ir(s)": [2.14, 2.18], "H9–Ir(s)": [1.66], "C16–Ir(s)": [1.99]}, "own_bonds_Å": {"C2–C6": 1.52, "Ir1–O7": 2.04, "C6–O7": 1.34, "C6–C8": 1.54, "C8–C10": 1.5, "C10–C11": 1.5, "Ir1–O15": 2.32, "C10–O15": 1.25, "Ir1–C16": 2.07, "C16–O17": 1.18, "Ir1–C18": 1.87, "C18–O19": 1.15}, "bader_charge_e": -0.16, "bader_charges_e": {"Ir1": 0.75, "C2": 0.02, "C6": 0.55, "O7": -0.97, "C8": -0.23, "C10": 0.88, "C11": -0.0, "O15": -1.05, "C16": 0.82, "O17": -1.07, "C18": 0.99, "O19": -1.09}, "work_function_eV": {"clean": 5.75, "with_it": 5.33}, "d_band_centre_of_the_bonded_atoms_when_clean_eV": -2.13, "largest_move_of_a_slab_atom_Å": 0.22, "wavenumbers_cm-1": "713i 52 63 74 78 84 99 111 135 139 149 184 208 222 236 241 259 275 343 381 413 442 452 466 474 495 527 530 578 612 649 661 802 859 932 953 983 999 1106 1158 1188 1327 1336 1388 1396 1402 1415 1529 1814 1969 2008 2903 2919 2965 2968 3026 3059", "structure_Å": "Ir1 0.00 0.00 2.21; C2 -3.96 -1.18 3.01; H3 -3.90 -2.27 3.11; H4 -3.91 -0.74 4.03; H5 -4.92 -0.92 2.55; C6 -2.77 -0.68 2.21; O7 -1.62 -1.10 2.77; C8 -2.75 0.81 1.80; H9 -4.20 1.12 1.78; C10 -2.34 1.71 2.93; C11 -3.27 2.72 3.51; H12 -4.14 2.21 3.95; H13 -3.66 3.38 2.71; H14 -2.76 3.31 4.27; O15 -1.22 1.52 3.46; C16 1.42 1.50 2.16; O17 1.91 2.19 2.99; C18 1.10 -1.02 3.33; O19 1.81 -1.68 3.95; Ir(s) -1.40 1.09 0.16; Ir(s) 0.04 -1.30 0.01; Ir(s) 1.40 1.14 0.21; Ir(s) -2.76 -1.32 0.09; Ir(s) -4.11 1.14 0.12"}}, "notes": ["Whatever has over nine atoms other than H is in a wider cell than the rest. Each energy is taken against its own cell's clean slab."], "run_times": ["a search for a fragment's poses with the learned potential PET-MAD (169 atoms): 3,458 s on 16 vCPUs (AMD EPYC).", "a search for a step's saddles with the learned potential PET-MAD (169 atoms): 1,026 s on 16 vCPUs (AMD EPYC).", "rev-vdW-DF2 search for a saddle and its ends in our DFT code, with the learned potential PET-MAD choosing the steps (169 atoms): 2,775 s on 16 vCPUs (AMD EPYC).", "rev-vdW-DF2 relaxation of a slab in our DFT code (150 atoms): 177 s on 16 vCPUs (AMD EPYC).", "a run of our DFT code that needed more memory, 2 runs (150 to 169 atoms): 260 to 395 s each on 16 vCPUs (AMD EPYC).", "rev-vdW-DF2 single point on a slab in our DFT code, with a search for lower electronic states, 2 runs (150 to 169 atoms): 859 to 962 s each on 32 vCPUs (AMD EPYC).", "r²SCAN+rVV10 single point on a slab in our DFT code, with a search for lower electronic states, 2 runs (150 to 169 atoms): 475 to 785 s each on 16 vCPUs (AMD EPYC).", "optB88-vdW single point on a slab in our DFT code, with a search for lower electronic states, 2 runs (150 to 169 atoms): 189 to 362 s each on 16 vCPUs (AMD EPYC).", "RPBE single point on a slab in our DFT code, with a search for lower electronic states, 2 runs (150 to 169 atoms): 123 to 262 s each on 16 vCPUs (AMD EPYC).", "rev-vdW-DF2 single point on a slab in our DFT code, with a search for lower electronic states (150 atoms): 111 s on 16 vCPUs (AMD EPYC).", "searches for saddles and their ends with a learned potential, and not DFT (169 atoms): 26 s on one shared H100.", "rev-vdW-DF2 force constants of an adsorbate by finite differences in our DFT code, 4 runs (169 atoms): 1,817 to 2,377 s each on 16 vCPUs (AMD EPYC)."]}